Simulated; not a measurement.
{"formula": "C3H9BF3P", "space_group": "P2_1/m", "property": "lattice thermal conductivity", "of": {"temperature_K": 600}, "method": {"name": "the phonons' Boltzmann equation with three-phonon, four-phonon and isotope scattering, and wave-like tunnelling between branches, on forces from r²SCAN+rVV10", "program": "The DFT code, phono3py 4.13 and FourPhonon 1.3, with our own scripts for the force constants", "known_error": "In our tests near 300 K, some in PBEsol, crystals that were too anharmonic for this method or had imaginary modes came out at 0.3 to 4 times the measured value."}, "notes": ["An element's sites are numbered in the order in which the structure lists them.", "Wavevectors q are in the reciprocal axes of the conventional cell.", "The remaining notes are on the crystal's structure and ground state.", "In a crystal of molecules, the gap in r²SCAN+rVV10 was typically 35 to 45% narrower than by G₀W₀ in our tests."], "caution": "Some of these results are doubtful; see the notes after them.", "structure": {"cell": {"a": 5.693, "b": 8.876, "c": 6.605, "beta": 114.44}, "sites": [["C", "2e", 0.2244, 0.25, 0.4212], ["C", "4f", 0.2618, 0.5878, 0.7409], ["H", "2e", 0.2278, 0.25, 0.5875], ["H", "4f", 0.1773, 0.4856, 0.7735], ["H", "4f", 0.2428, 0.5881, 0.5696], ["H", "4f", 0.3239, 0.1501, 0.401], ["H", "4f", 0.4657, 0.5921, 0.8536], ["B", "2e", 0.8937, 0.25, 0.9035], ["P", "2e", 0.898, 0.25, 0.2117], ["F", "2e", 0.1502, 0.25, 0.9278], ["F", "4f", 0.2322, 0.6204, 0.2079]], "relaxed_in": "r²SCAN+rVV10", "starting_structure": "a measured one from the Crystallography Open Database"}, "values": {"conductivity_W_per_m_K": null}, "ground_state": {"method": "r²SCAN+rVV10", "program": "dft", "energy_above_hull_meV_per_atom": 0, "magnetic_order": "none"}, "notes_on_the_results": {"notes": ["The conductivity isn't settled, since the calculation gives its phonons a mean width of 56.7% of their frequencies, counting none as over 100%, which is too wide for the method, whose limit is 8%. That width may be the method's error, since the crystal has stiff bonds, with phonons up to 3149 cm⁻¹, and where such bonds swing, as in a molecular ion, this method can overstate four-phonon scattering. Without four-phonon scattering, whose calculated rates are unsure once they are so high, the mean width would be 7.0%. The fitted force constants give no imaginary phonon.", "Much of the heat would pass by tunnelling between modes, which this method overestimates in a crystal of weakly bound layers, chains or molecules. The solution itself came to 4.38 W/(m K), as a mean over directions. That and the figures below may be far off, and count as no values. In our tests, crystals that were too anharmonic mostly came out at 0.4 to 0.9 times their measured conductivities, but CuI at 4 times. The force constants were fitted to the forces in 70 randomly displaced supercells, with Born charges found by perturbation theory with r²SCAN.", "By direction, the solution came to 4.26 W/(m K) along a, 4.54 along b and 4.39 along c. The lowest isn't settled, since much of it is tunnelling between modes, which this method overestimates across weakly bound layers or chains. The middle principal value, 4.39, may be too high, since 99% of it is tunnelling between modes, which this method overestimates across weakly bound chains or molecules.", "The heat capacity is 2.96 MJ/(m³ K). In displacements as large as classical thermal motion's, the cubic forces are 20% of the harmonic ones. The strongest bonds set that figure, which says little of a loosely held atom. Over all the modes, most of which carry little heat, the phonons' widths are on average 56.7% of their frequencies, and would be 7.0% without four-phonon scattering. Four-phonon collisions make 48% of the scattering of those that carry the heat.", "Half of the heat is carried by phonons below 38 cm⁻¹, and nine tenths below 163, in a spectrum that reaches 3149 and whose widest gap runs from 1485 to 3038. Half is carried by free paths of over 0.89 nm, in modes that hold 0.47% of the heat capacity. Half is carried by phonons that are faster than 1.9 km/s, and half by those that live longer than 0.49 ps. These medians follow whichever modes still carry the heat, so more scattering can raise them.", "By frequency, in steps of 100 cm⁻¹ from zero, the shares of the heat are 85, 6, 2, 0, 0, 0, 1, 0 and 2%, with 4% above 900. By branch, counted from the lowest at each wavevector, the first 6 carry 24, 25, 17, 4, 2 and 4%, and the other 96 together 23%.", "These are the 8 modes with the largest shares of the heat on this mesh of 175 wavevectors, each with its number of equivalent wavevectors, its frequency, speed and lifetime, and their joint share: branch 3 at q = (0, 1/5, 0), ×2, 27 cm⁻¹, 3.3 km/s, 1.4 ps, 6.3%; branch 2 at q = (0, 1/5, 0), ×2, 18 cm⁻¹, 2.4 km/s, 2.2 ps, 5.4%; branch 3 at q = (1/7, 0, 0), ×2, 37 cm⁻¹, 3.5 km/s, 0.77 ps, 5.1%; branch 2 at q = (0, 0, 1/5), ×2, 26 cm⁻¹, 2.4 km/s, 1.3 ps, 4.3%; branch 1 at q = (1/7, 1/5, 0), ×4, 25 cm⁻¹, 2.1 km/s, 1.1 ps, 4.3%; branch 1 at q = (1/7, 1/5, −1/5), ×4, 26 cm⁻¹, 1.9 km/s, 1.1 ps, 3.7%; branch 2 at q = (0, 1/5, 1/5), ×4, 31 cm⁻¹, 2.3 km/s, 0.61 ps, 3.1%; branch 2 at q = (1/7, 1/5, −1/5), ×4, 28 cm⁻¹, 1.9 km/s, 0.83 ps, 3.0%. The modes nearest Γ also stand for the longer waves that the mesh misses, so their shares, and those of the lowest frequencies, depend on the mesh. The four-phonon rates are sampled at random, so the lifetime and share of a mode that is scattered mostly that way can be far off.", "It would be 4% higher without four-phonon scattering, the same with one isotope of each element, and the same by relaxation times, which treat every collision as resisting the flow. Tunnelling between modes gives 99% of it, or 4.3 W/(m K), which is left out of the shares of the heat above. In grains of 100 nm, whose walls scatter every phonon, it is 4.38 W/(m K), or 100% as much. That includes 4.3 W/(m K) of tunnelling, which was calculated again with the walls' scattering added to the modes' widths. Of the heat in those grains, tunnelling aside, half is carried below 38 cm⁻¹ and nine tenths below 166, and the lowest three branches carry 66%. Tunnelling isn't calculated again for the mean values without four-phonon scattering and with one isotope of each element, but is held at 4.3 W/(m K).", "By the fitted force constants, the lowest optical mode at Γ is 46 cm⁻¹, with 84% of its kinetic energy on F (82% on F2); and the lowest mode of the waves that double the cell, at q = (1/2, 0, 1/2), is 30 cm⁻¹, moving the atoms mostly along b, with 56% of its kinetic energy on F (55% on F2), 18% on C (10% on C1) and 13% on P. Under 40 cm⁻¹ the fit can be off by tens of cm⁻¹, and can hide a weak instability. A mode can be low because its atoms are heavy, so these shares needn't show which atom is held most loosely.", "At 600 K its phonons are strongly damped. Heat then also shifts their frequencies, which is left out, and can change the value by a third or more. The widths and the four-phonon share may be too high, and the conductivity too low, since the crystal has stiff bonds, with phonons up to 3149 cm⁻¹, and where such bonds swing, as in a molecular ion, this method can overstate four-phonon scattering. Hydrogen's zero-point motion is large, and its effect on the force constants is left out. In our test, r²SCAN gave LiH 1.5 times its measured conductivity, and NaH 3 times a pressed pellet's.", "In its harmonic spectrum, by frozen waves, a mode at Γ or on the zone's boundary is too soft, beside the calculation's noise, to be sure of its frequency or that it's real.", "The remaining notes are on the crystal's structure and ground state.", "Its volume ends 7% smaller than in the measured structure from which it began. The calculation leaves out thermal and zero-point expansion."]}, "run_times": {"this_property": ["Drawing of randomly displaced supercells: 6 s on 4 vCPUs (Intel Xeon).", "r²SCAN+rVV10 single point, 74 runs: from 4 s (102 atoms, 4 k-points) to 25 s (170 atoms, 4 k-points) on 16 vCPUs (Intel Xeon), summing to 16 min.", "r²SCAN DFPT permittivity and Born charges with their ground state (34 atoms, 32 k-points, further k-points of its own for the field's response): 11 s on 16 vCPUs (Intel Xeon).", "phono3py and FourPhonon, phonon Boltzmann transport with three-phonon scattering and randomly sampled four-phonon processes, after a fit of force constants to given forces (34 atoms, 175 three-phonon q-points): 11 min on 16 vCPUs (AMD EPYC).", "Together these used 7.2 vCPU-hours."]}}